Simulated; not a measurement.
{"step": "Mo(N(CH3)2)(NH)* → Mo(NH)* + N(CH3)2*", "face": "β-Mo₂N(001)", "about": "Part of a network of reactions for the thermal atomic layer deposition of Mo2N on itself. The slab was cut from the crystal at rev-vdW-DF2's lattice (a = 4.244, c = 7.987 Å), and is 10.3 Å thick, with its lowest 67% of atoms held and Mo and N outermost. In rev-vdW-DF2 it had the lowest surface energy of 12 endings with the film's own formula, of 8 low-index faces that aren't polar, each in its smallest cell. In rev-vdW-DF2's tests of this slab with Cl, CO and an adatom, a finer k-mesh than the energies' moved an energy of adsorption by up to 0.03 eV (1.3%), a wider cell (where the site was the same) by 0.01 eV (0.4%), and more held layers by 0.01 eV (0.6%), where the percentages are of those energies' mean size. In rev-vdW-DF2 3.5% of the bulk crystal's phonon modes are imaginary, down to 125i cm⁻¹, so it may distort, though this slab didn't. By that functional's static energies this ending would take up more N wherever the film is stable, so a lone fragment here binds to a face that would probably be partly covered. Vibrations are taken on a rigid slab, so by the reduced mass the stretch of a bond to one of its N, other than H's, can be a quarter or more too low. The film is taken to be this form of the crystal, though it may grow in another, or be amorphous.", "method": "Plane-wave PAW DFT in our DFT code. rev-vdW-DF2 made the structures and vibrations, from starts that learned potentials proposed, and r²SCAN+rVV10, optB88-vdW and RPBE are single points on those structures. optB88-vdW is close kin to rev-vdW-DF2, so their agreement shows little, and RPBE has no dispersion, so it binds large fragments too weakly. A star marks what is adsorbed. Each fragment is alone in its cell on a clean face, where a film that grows is crowded and rough. Energies are electronic, with no zero-point energy unless they say so. The slab is Mo72N36, with its lowest 72 atoms held, in a cell of 1.08 nm² by 27.5 Å, with a dipole correction. Its k-mesh is 2×2 shifted for structures and 3×3 shifted for energies, which are extrapolated from a Gaussian smearing of 0.2 eV. Each energy had a search for lower electronic states. rev-vdW-DF2's also tested for a magnet, and the other methods have spin only where it found one. Wavenumbers are with the slab held still, so by the reduced mass the stretch of a bond to one of its atoms is too low, by up to about half where that atom is much the lighter. Reactants and products are each at their lowest found, and apart, from runs that aren't among those timed here. Atoms count as bonded within 1.22 times the sum of their covalent radii plus 0.1 Å, and hollows of different stacking aren't told apart.", "search": "The learned potential PET-MAD began 18 scans and 40 guesses with the bonds half made, and refined the lowest, which it also tried at 24 other places. Another learned potential climbed from 32 copies of the lowest tops. DFT tried 4 of the lowest paths, and a lower one may exist. Moves between sites and conformers are taken to be faster than the step. One calculator jumped between all these structures, which is the likely cause of any warning on its trajectory's energy.", "known_errors": ["Against 15 barriers of small molecules on Ru, Rh, Ir and NiAl, derived from measurements (three are those of functionals that match molecular beams, one of them RPBE), the mean absolute error was 0.41 eV (46% of the mean size) in rev-vdW-DF2, 0.50 (55%) in r²SCAN+rVV10, 0.35 (39%) in optB88-vdW and 0.16 (18%) in RPBE. On average rev-vdW-DF2 put the 7 from the gas 0.56 eV (77%) too low, the 5 splittings on the surface 0.29 eV (31%) too low and the 3 recombinations 0.28 eV (22%) too high. In rev-vdW-DF2, 29 differences between them of over 0.2 eV (0.87 on average) were 58% off, and 86% had the right sign. So rev-vdW-DF2 missed our pass mark (0.2 eV and 25%, with differences under 50% off and 85% right in sign). RPBE met it. Trends between faces are barely tested. No measured case had a halogen, a precursor or a large ligand, or was on Mo or a silicide.", "In all 26 whole reactions that were checked against tabulated enthalpies (of metal halides, carbonyls and RuO₄), all four methods put the way from the gaseous precursor to the film too far uphill, by a mean 1.6 to 1.9 eV a molecule (47% to 57% of the mean size). Their spread doesn't show this error, and how it's shared among the steps is unknown.", "A random 162 steps were searched again on PET-MAD alone, about three times as hard and from another seed. In rev-vdW-DF2 its top was over 0.1 eV lower (about 14% of a typical barrier) in 24, and that much higher in 11. Only 10 of the lower ones were converged saddles that lead to the products, and those were at most 0.5 eV lower.", "As a test of the program alone, VASP made r²SCAN+rVV10 single points on the same structures for 1099 steps of smaller fragments without spin. Its barriers differed from our DFT code's by a mean 0.004 eV (0.6% of their mean size), and by at most 0.03."], "outcome": "The top is a saddle that was converged on DFT's forces, with a negative curvature along its mode. DFT relaxations from its two sides gave the structures before and after it. Those could stop at 0.05 eV/Å, so either may be a shelf and no true minimum.", "reaction_energy_eV": {"rev-vdW-DF2": 1.16, "r²SCAN+rVV10": 1.24, "optB88-vdW": 1.15, "RPBE": 1.2, "range": "0.09 eV, 8% of their mean size (0.09 eV without RPBE)", "signs": "agree"}, "in_rev-vdW-DF2": {"apart": {"Mo(N(CH3)2)(NH)*": "Mo to 4 Mo; N to 1 Mo (×2)", "Mo(NH)*": "Mo to 4 Mo; N to 1 Mo", "N(CH3)2*": "N to 2 Mo"}, "along_the_path": {"before": {"eV_against_the_top_on_the_structures_mesh": -0.97, "parting_Mo1–N6_Å": 2.11, "bonded": "Mo to 4 Mo; N to 1 Mo; N to 2 Mo"}, "top": {"eV_against_the_top_on_the_structures_mesh": 0.0, "parting_Mo1–N6_Å": 2.98, "bonded": "Mo to 5 Mo and 1 N; N to 1 Mo; N to 2 Mo"}, "after": {"eV_against_the_top_on_the_structures_mesh": -0.33, "parting_Mo1–N6_Å": 3.61, "bonded": "Mo to 5 Mo and 1 N; N to 2 Mo (×2)"}}, "at_the_top": {"bonds_to_the_slab_Å": {"Mo1–Mo(s)": [2.36, 2.45, 2.81, 2.96, 3.36], "Mo1–N(s)": [2.53], "N6–Mo(s)": [2.14], "N11–Mo(s)": [2.13, 2.26]}, "own_bonds_Å": {"C2–N6": 1.45, "N6–C7": 1.47, "Mo1–N11": 1.96}, "bader_charge_e": -0.79, "bader_charges_e": {"Mo1": 0.62, "C2": 0.34, "N6": -1.08, "C7": 0.32, "N11": -1.26}, "work_function_eV": {"clean": 4.15, "with_it": 3.56}, "d_band_centre_of_the_bonded_atoms_when_clean_eV": -0.33, "largest_move_of_a_slab_atom_Å": 0.35, "wavenumbers_cm-1": "201i 93 104 121 135 173 181 236 243 254 280 341 427 508 622 628 715 900 1018 1043 1087 1118 1180 1336 1380 1401 1422 1426 1447 2670 2780 2839 2886 2897 3024 3341"}}, "doubts": ["Some of these results are doubtful; see the notes after them."], "notes_on_the_results": {"doubts": ["Mo(NH)* had the program's warning on its electronic state: density in vacuum."]}, "run_times": ["a search for a fragment's poses with the learned potential PET-MAD (120 atoms): 1,111 s on 16 vCPUs (AMD EPYC).", "a search for a step's saddles with the learned potential PET-MAD (120 atoms): 1,922 s on 16 vCPUs (AMD EPYC).", "rev-vdW-DF2 search for a saddle and its ends in our DFT code, with the learned potential PET-MAD choosing the steps, 2 runs (120 atoms): 806 to 2,902 s each on 16 vCPUs (AMD EPYC).", "rev-vdW-DF2 relaxation of a slab in our DFT code (108 atoms): 56 s on 16 vCPUs (AMD EPYC).", "rev-vdW-DF2 single point on a slab in our DFT code, with a search for lower electronic states, 3 runs (108 to 120 atoms): 31 to 1,487 s each on 16 vCPUs (AMD EPYC, Intel Xeon).", "r²SCAN+rVV10 single point on a slab in our DFT code, with a search for lower electronic states, 2 runs (108 to 120 atoms): 227 to 596 s each on 16 vCPUs (AMD EPYC, Intel Xeon).", "optB88-vdW single point on a slab in our DFT code, with a search for lower electronic states, 2 runs (108 to 120 atoms): 95 to 240 s each on 16 vCPUs (Intel Xeon).", "RPBE single point on a slab in our DFT code, with a search for lower electronic states, 2 runs (108 to 120 atoms): 122 to 132 s each on 16 vCPUs (Intel Xeon).", "searches for saddles and their ends with a learned potential, and not DFT (120 atoms): 38 s on one shared H100.", "rev-vdW-DF2 force constants of an adsorbate by finite differences in our DFT code, 2 runs (120 atoms): 1,117 to 1,392 s each on 16 vCPUs (AMD EPYC, Intel Xeon)."]}